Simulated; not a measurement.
{"formula": "BaRu4As12", "space_group": "Im-3", "property": "electric field gradients and quadrupole couplings", "method": {"name": "r²SCAN", "program": "dft", "known_error": "In our tests on 74 crystals, 83 quadrupole couplings of various elements lay typically 10% from the measured ones, and within 25% four times in five, though small ones can be far off."}, "notes": ["The gradients are for atoms at rest. Vzz is the tensor's principal value of largest size. A coupling is the size of eQVzz/h, for the isotope's tabulated quadrupole moment Q (Stone, IAEA, INDC(NDS)-0833, 2021)."], "caution": "Some of these results are doubtful; see the notes after them.", "values": {"sites": {"Ba": {"Vzz_1e21_V_per_m2": 0.0}, "Ru": {"Vzz_1e21_V_per_m2": 5.8, "asymmetry": 0.0, "isotope": "101Ru", "quadrupole_coupling_size_MHz": 64.5, "highest_NQR_line_MHz": 19.3}, "As": {"Vzz_1e21_V_per_m2": -13.3, "asymmetry": 0.59, "Vzz_axis": "along ⟨100⟩", "isotope": "75As", "quadrupole_coupling_size_MHz": 100, "highest_NQR_line_MHz": 52.9}}}, "structure": {"cell": {"a": 8.585}, "sites": [["Ba", "2a", 0, 0, 0], ["Ru", "8c", 0.25, 0.25, 0.25], ["As", "24g", 0, 0.1512, 0.3535]], "relaxed_in": "r²SCAN", "starting_structure": "a calculated one from the Materials Project"}, "ground_state": {"method": "r²SCAN", "program": "dft", "energy_above_hull_meV_per_atom": 15, "magnetic_order": "none"}, "notes_on_the_results": {"notes": ["By Löwdin's projections, As's p orbital along the axis of Vzz holds 1.22 electrons, and the two across it 1.04 each on average. These counts move charge from anions to cations, so they compare only between sites with like neighbours, and to about 0.03 electron. In our tests an imbalance of under 0.2 electron followed the gradient poorly.", "At Ru, a coarser mesh of k-points may change the gradient by up to a quarter, or by 0.04 × 10²¹ V/m² where it is small."]}, "run_times": {"this_property": ["r²SCAN single point with electric field gradients (17 atoms, 9×9×9 k-mesh): 31 s on 16 vCPUs (Intel Xeon).", "r²SCAN single point with electric field gradients (17 atoms, 256 k-points): 12 s on 4 vCPUs (AMD EPYC).", "r²SCAN single point (17 atoms, 256 k-points): 19 s on 4 vCPUs (AMD EPYC).", "Together these used 10 vCPU-minutes."]}}